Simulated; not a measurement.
{"formula": "CoMn2SiO4", "space_group": "Cm", "property": "altermagnetism and spin splitting", "method": {"name": "r²SCAN+U (U = 2.3 eV on Co and 1.7 eV on Mn)", "program": "dft", "known_error": "Its classing of a given order agreed with a second analysis for all 137 antiferromagnets in our tests, so it is as sure as the calculated order and structure."}, "notes": ["These values belong to the calculated collinear order, which may well not be the real one, and another order would have others.", "The remaining notes are on the crystal's structure and ground state.", "In our tests on oxides, the gap in r²SCAN with a U missed measured ones by 0.5 eV on average, and was about as often too wide as too narrow.", "r²SCAN+U can choose the wrong magnetic order, or give one to a crystal that really has none.", "With a U, an order of the d orbitals can distort a crystal far more than it really does."], "caution": "The crystal's structure or ground state is in some doubt; see the notes after the results.", "structure": {"cell": {"a": 7.141, "b": 6.861, "c": 5.102, "beta": 128.57}, "sites": [["Co", "2a", 0, 0, 0], ["Mn", "4b", 0.0754, 0.2159, 0.6561], ["Si", "2a", 0.5806, 0, 0.1504], ["O", "2a", 0.5943, 0, 0.4814], ["O", "2a", 0.8579, 0, 0.2771], ["O", "4b", 0.4464, 0.1927, 0.9133]], "relaxed_in": "r²SCAN+U (U = 2.3 eV on Co and 1.7 eV on Mn)", "starting_structure": "a calculated one from the Alexandria database"}, "values": {"is_altermagnet": false, "largest_spin_moment_within_a_sphere_μB": 4.03}, "ground_state": {"method": "r²SCAN+U", "program": "dft", "energy_above_hull_meV_per_atom": 372, "magnetic_order": "antiferromagnetic"}, "notes_on_the_results": {"notes": ["In the calculated order, spins are parallel out to 2.96 Å, and opposed in all of the Co–Mn pairs at 3.07 Å and in all at 3.38 Å. The real crystal's pattern can be another.", "It isn't an altermagnet, since a translation takes one spin's atoms to the other's, which makes the two spins' bands the same at every k-point. None of the orders that were searched is one.", "The remaining notes are on the crystal's structure and ground state.", "The crystal's relaxation began in space group Fmm2 with 8 atoms in the primitive cell, and didn't keep that symmetry.", "The lowest calculated mixture of competing phases rests on the fitted energy of Co, with which that metal's compounds are usually off by 0.1 eV for each of its atoms, and seldom by over 0.3. Alloys and other metal-rich compounds of Co are left out in r²SCAN+U, and one of them might lower the mixture.", "The pattern of the opposed spins is in doubt, since the order that was lowest in rougher runs seems to lack a change of structure by which the ground state gained.", "Against the structure on which the magnetic orders were first compared, the lowest one's relaxation strains the crystal by up to 5.1% and shifts atoms by up to 0.46 Å."]}}